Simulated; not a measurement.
{"formula": "Ba3Sc2Bi4", "space_group": "C2/m", "property": "plasma frequency and Fermi velocity", "method": {"name": "r²SCAN+rVV10", "program": "The DFT code and BoltzTraP2 26.3.1", "known_error": "In our tests on 28 metals, its plasma frequencies missed the measured ones by 13% in the median and were mostly too high, most of all in the magnets Fe and FeSn, at 1.7 and 2.6 times the measured."}, "notes": ["BoltzTraP2 interpolated the bands from 468 irreducible k-points. The sums over the Fermi surface are at 300 K, without spin–orbit coupling. The plasma frequency is Drude's, unscreened. All electrons are taken to have one mean free path λ, which isn't calculated. Correlations that make electrons heavier are left out."], "caution": "Some of these results are doubtful; see the notes after them.", "values": {"plasma_frequency_eV": 0.49, "rms_fermi_velocity_1e5_m_per_s": 1.5, "resistivity_times_mean_free_path_1e-16_ohm_m2": 375, "lowest_plasma_frequency_eV": 0.31, "highest_plasma_frequency_eV": 0.7, "resistivity_times_mean_free_path_along_best_axis_1e-16_ohm_m2": 212, "resistivity_times_mean_free_path_along_worst_axis_1e-16_ohm_m2": 849}, "structure": {"cell": {"a": 18.274, "b": 4.812, "c": 8.53, "beta": 111.4}, "sites": [["Ba", "2a", 0, 0, 0], ["Ba", "4i", 0.1249, 0, 0.5463], ["Sc", "4i", 0.3258, 0, 0.0173], ["Bi", "4i", 0.217, 0, 0.2052], ["Bi", "4i", 0.4772, 0, 0.2719]], "relaxed_in": "r²SCAN+rVV10", "starting_structure": "a calculated one from the Alexandria database"}, "ground_state": {"method": "r²SCAN+rVV10", "program": "dft", "energy_above_hull_meV_per_atom": 67, "magnetic_order": "none"}, "notes_on_the_results": {"notes": ["The plasma frequency is 0.70 eV at 7° from c, 0.36 along b and 0.31 at 7° from the normal to the bc plane, with a root mean square of 0.49. On their own k-mesh, these sums have 0.16 states per eV and atom at the Fermi level.", "The resistivity times λ is 212 × 10⁻¹⁶ Ω m² at 6° from c, 476 along b and 849 at 6° from the normal to the bc plane, with a harmonic mean of 375.", "In this method it has few carriers, whose number rests on a slight overlap of the bands, so these figures are only rough.", "The remaining notes are on the crystal's structure and ground state.", "The ground state's bands, in r²SCAN+rVV10, touch or overlap only slightly, and that functional can close a real gap.", "Spin–orbit coupling takes the ground state's density of states at the Fermi level from 0.19 to 0.26 per eV per atom."]}, "run_times": {"this_property": ["r²SCAN+rVV10 single point with band energies, 5 runs (9 atoms, 135 k-points): from 12 s (bands at 72 k-points) to 25 s (bands at 320 k-points) on 16 vCPUs (AMD EPYC), summing to 99 s.", "BoltzTraP2, band interpolation and Boltzmann transport, 3 runs (9 atoms, 3 bands): from 2 s (72 irreducible k-points) to 3 s (468 irreducible k-points) on 4 vCPUs (AMD EPYC), summing to 7 s.", "Together these used 27 vCPU-minutes."]}}